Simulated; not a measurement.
{"formula": "CsBCl3", "space_group": "Pnnm", "property": "Bader charges", "method": {"name": "r²SCAN+rVV10, with Bader's analysis of the density", "program": "our DFT code", "known_error": "In our tests on over 100 crystals, our DFT code's and VASP's mean charges of an element differed by 0.01 e in the median, and by about 0.3 e at most, in perchlorates, where our DFT code's match a calculation with all the electrons."}, "notes": ["A Bader charge is not an oxidation state: in a salt it's usually smaller, and in an alloy it also counts how the atoms share the space.", "Our own script averages the atoms' charges, and gives any maximum of the density on a bond between two like atoms of a non-metal or metalloid to those atoms.", "The remaining notes are on the crystal's structure and ground state.", "The gap of a halide in r²SCAN+rVV10 is typically 25 to 35% too narrow, by our tests."], "values": {"mean_charges_e": {"Cs": 0.88, "B": 1.35, "Cl": -0.74}, "mean_basin_volumes_Å3": {"Cs": 35.6, "B": 4.5, "Cl": 30.5}}, "structure": {"cell": {"a": 7.44, "b": 10.137, "c": 7.055}, "sites": [["Cs", "4g", 0.0207, 0.2441, 0], ["B", "4g", 0.4042, 0.546, 0], ["Cl", "4g", 0.4571, 0.7295, 0], ["Cl", "8h", 0.2397, 0.01, 0.2832]], "relaxed_in": "r²SCAN+rVV10", "starting_structure": "a calculated one from the Alexandria database"}, "ground_state": {"method": "r²SCAN+rVV10", "program": "our DFT code", "energy_above_hull_meV_per_atom": 14, "magnetic_order": "none"}, "run_times": {"this_property": ["Our DFT code, r²SCAN+rVV10 single point with Bader charges (20 atoms, 72 k-points): 20 s on 16 vCPUs (Intel Xeon)."]}}